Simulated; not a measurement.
{"formula": "Cs3SrPu2Br9", "space_group": "P-3m1", "property": "relaxed structure and formation energy", "method": {"name": "r²SCAN+U (U = 1 eV on Pu)", "program": "dft", "known_error": "On 18 oxides and halides of Np and Pu in our tests, each left out of the fit of its elements' energies, it missed measured formation enthalpies by 0.04 eV per atom on average, but, partly against estimated enthalpies, it put some halides 0.05 to 0.27 too low."}, "notes": ["A learned potential took the relaxation's first steps, and DFT finished it. No distortion of lower symmetry was looked for, except any that an order of spins or orbitals brings, so the crystal may be unstable against one.", "The values with spin–orbit coupling rest on a further run, with no atom moved and the spins started along c. All the others leave it out.", "The hull is built from a list of measured and predicted phases of these elements, in the same method. Most of those were relaxed by a learned potential and then loosely by DFT, which in a few left the potential's cell as it was.", "The energies of the metals with a U, and of O₂, F₂ and Cl₂, each have a shift that is fitted to measured formation enthalpies.", "The density takes Pu's mass number as 244.", "A label such as Cs1 counts that element's sites, in the structure's order.", "Our list of phases has no other structure of this formula, so none was compared.", "In our tests, r²SCAN+U put plutonium's dihalides, Pu₂Cl₅ and Pu₂Br₅ 40 to 110 meV per atom below mixtures of the metal and the trihalide. That is doubtful, since a study of the phase diagram of Pu and PuCl₃ found no lower chloride (Los Alamos report LADC-5728).", "The moments on plutonium are the spins alone, without the orbital moment, which opposes the spin and is usually as large or larger. The real moments on plutonium, and their order, may be quite different, or they may vanish. With five 5f electrons plutonium's real moment is about 1 μB at most, and with six it is zero, so a larger spin here doesn't mean a larger real moment.", "Plutonium has no stable isotope, so this crystal is radioactive.", "Its two gaps alone don't show whether spin–orbit coupling has inverted the bands.", "The formation energy isn't corrected for spin–orbit coupling.", "In our tests on NpO₂ and PuO₂, the gap in r²SCAN+U was 0.9 to 1.4 eV too narrow (against the measured gaps in McCleskey et al., J. Appl. Phys. 113, 013515, 2013).", "With spin–orbit coupling a gap in r²SCAN+U is usually too narrow, unless the bands are inverted, so it needn't be nearer the real one than the gap without.", "r²SCAN+U can choose the wrong magnetic order, or give one to a crystal that really has none."], "caution": "Some of these results are doubtful; see the notes after them.", "values": {"formation_energy_eV_per_atom": -2.057, "energy_above_hull_meV_per_atom": 11, "band_gap_eV": 0.46, "gap_is_direct": true, "least_direct_gap_eV": 0.46, "density_g_per_cm3": 4.44, "volume_Å3_per_atom": 42.24, "magnetic_order": "ferromagnetic", "kind_of_order_is_decided_in_this_method": false, "net_moment_μB_per_formula_unit": 12.0, "band_gap_with_spin_orbit_eV": 0.09, "dimensions_of_bonding": 3, "is_polar": false, "nearest_neighbours_Å": {"Pu–Br": 2.97, "Sr–Br": 2.98, "Cs–Br": 4.16}, "neighbours": {"Cs1": "12 Br (6 at 4.18 and 6 at 4.22 Å) [CsBr₁₂ cuboctahedron]", "Cs2": "12 Br (3 at 4.16, 6 at 4.22 and 3 at 4.27 Å) [CsBr₁₂ cuboctahedron]", "Sr": "6 Br at 2.98 Å [SrBr₆ octahedron]", "Pu": "6 Br (3 at 2.97 and 3 at 2.98 Å) [PuBr₆ octahedron]", "Br1": "2 Pu at 2.98 Å (180° apart) and 4 Cs (2 at 4.16 and 2 at 4.22 Å)", "Br2": "1 Pu at 2.97 Å, 1 Sr at 2.98 Å and 4 Cs (1 at 4.18, 2 at 4.22 and 1 at 4.27 Å)"}, "lowest_mixture_of_other_formulas": [{"formula": "Cs4Pu6Br19", "space_group": "I23", "share_of_atoms": 0.516, "formation_energy_eV_per_atom": -2.036, "structure_is_from": "Alexandria"}, {"formula": "CsSrBr3", "space_group": "Pnma", "share_of_atoms": 0.23, "formation_energy_eV_per_atom": -2.293, "structure_is_from": "the Materials Project"}, {"formula": "Cs4SrBr6", "space_group": "R-3c", "share_of_atoms": 0.228, "formation_energy_eV_per_atom": -2.159, "structure_is_from": "Alexandria"}, {"formula": "Pu", "share_of_atoms": 0.027}], "energy_above_that_mixture_meV_per_atom": 11}, "structure": {"cell": {"a": 8.437, "c": 10.28}, "sites": [["Cs", "1a", 0, 0, 0], ["Cs", "2d", "1/3", "2/3", 0.3279], ["Sr", "1b", 0, 0, 0.5], ["Pu", "2d", "1/3", "2/3", 0.8336], ["Br", "3e", 0.5, 0, 0], ["Br", "6i", 0.166, 0.834, 0.6687]], "relaxed_in": "r²SCAN+U (U = 1 eV on Pu)", "before_relaxation": {"source": "a calculated one from the Alexandria database", "space_group": "P-3m1", "cell": {"a": 8.416, "c": 10.313}, "sites": [["Cs", "1a", 0, 0, 0], ["Cs", "2d", "1/3", "2/3", 0.3309], ["Sr", "1b", 0, 0, 0.5], ["Pu", "2d", "1/3", "2/3", 0.8378], ["Br", "3e", 0.5, 0, 0], ["Br", "6i", 0.1679, 0.8321, 0.6698]]}}, "notes_on_the_results": {"notes": ["Through its 6 Br, Sr shares corners with 6 Pu. Through its 6 Br, Pu shares corners with 3 Sr and 3 Pu (Pu–Br–Pu 180°). That count leaves out Cs.", "The formation energy is relative to bcc Cs, fcc Sr (ferromagnetic in r²SCAN, unlike the real metal; the moments lower that metal by about 8 meV per Sr atom), Pu's fitted energy and solid Br₂.", "The lowest calculated mixture of competing phases rests on the fitted energy of Pu, with which that metal's compounds can be off by 1 eV for each of its atoms. Alloys and other metal-rich compounds of Pu are left out in r²SCAN+U, and one of them might lower the mixture.", "The magnetic order is undecided, since the lowest states are too close to rank with confidence.", "The gap depends on the order: in r²SCAN+U and on the same k-points, another state, with opposed spins and no net moment, has a gap that is 0.09 eV wider.", "Occupations of the f shells' natural orbitals, out of 1 for each spin, with U = 1 eV on Pu: Pu, majority 1.00, 0.99 × 3, 0.98 × 2, 0.02 and minority 0.02 × 3, 0.01 × 3, 0.00. These 5f orbitals are found without spin–orbit coupling, which would mix them, so the real states are combinations of them.", "The electrons with a U may settle in several states, and this is the lowest that a search found in this cell.", "The band gap is direct, at Γ. Both edges of the gap belong to the majority spin."]}, "run_times": {"relaxation_and_ground_state": ["The learned potential PET-OMat, first guess at the structure, which DFT may not use (15 atoms): 11 s on 4 vCPUs (AMD EPYC).", "r²SCAN+U single point, 7 runs (15 atoms, spin-polarised): from 43 s (18 k-points, light settings) to 1.8 min (48 k-points, light settings) on 4 vCPUs (Intel Xeon), summing to 8.0 min.", "r²SCAN+U single point, 7 runs (spin-polarised): from 25 s (15 atoms, 144 k-points) to 47 s (30 atoms, 24 k-points, light settings) on 16 vCPUs, summing to 4.4 min.", "r²SCAN+U search for the lowest filling of the orbitals, 2 runs (15 atoms, 9 k-points, spin-polarised, light settings): 27 to 37 s each on 4 vCPUs (Intel Xeon).", "r²SCAN+U relaxation, 3 runs (spin-polarised): from 33 s (15 atoms, 100 k-points, 2 steps) to 3.6 min (15 atoms, 36 k-points, 9 steps) on 16 vCPUs, summing to 6.4 min.", "r²SCAN+U single point with band energies, 2 runs (15 atoms, 100 k-points, spin-polarised): 40 s (bands at 3 k-points) and 1.9 min (bands at 54 k-points) on 16 vCPUs (Intel Xeon).", "r²SCAN+U single point with band energies (15 atoms, 18 k-points, bands at 8 k-points, spin-polarised): 2.2 min on 4 vCPUs (Intel Xeon).", "r²SCAN+U+SOC single point with band energies, 2 runs (15 atoms, 18 k-points): 3.0 min (bands at 8 k-points) and 6.4 min (with a search for the band edges over many further k-points) on 16 vCPUs (Intel Xeon).", "Together these used 6.9 vCPU-hours."]}}